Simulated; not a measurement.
{"formula": "Pb8Cd(BO3)6", "space_group": "R-3", "property": "dielectric response", "method": {"name": "r²SCAN perturbation theory, at 0 K", "program": "dft", "known_error": "In our tests of r²SCAN on salts of Pb or Bi, without spin–orbit coupling, the static permittivity was typically 17% from the measured one and up to 68% (12 crystals), and no electronic permittivity under 10 was compared with a measurement."}, "notes": ["The indices and the reflectance, at normal incidence, hold well below the gap and above the vibrations, and the polarisability is by Clausius and Mossotti's relation. A single permittivity is a mean over directions, and the single index and the reflectance follow from the mean electronic permittivity. The principal indices are listed lowest first, and the birefringence is their spread.", "Tensors have x along a and y in the plane of a and b, and a Born tensor is that of the atom at its site's listed position, with a row for each direction of the field. An element's sites are numbered in the structure's order.", "The listed frequencies are harmonic, at Γ and transverse, with each degenerate set given once. Stability away from Γ wasn't calculated.", "The remaining notes are on the crystal's structure and ground state.", "The gap in r²SCAN is typically 20 to 30% too narrow, by our tests.", "With spin–orbit coupling a gap in r²SCAN is usually too narrow, so it needn't be nearer the real one than the gap without."], "structure": {"cell": {"a": 9.663, "c": 18.884}, "sites": [["Pb", "6c", 0, 0, 0.1901], ["Pb", "18f", 0.0299, 0.2713, 0.5827], ["Cd", "3a", 0, 0, 0], ["B", "18f", 0.0132, 0.6031, 0.5694], ["O", "18f", 0.0018, 0.4025, 0.1317], ["O", "18f", 0.0323, 0.1953, 0.0778], ["O", "18f", 0.0672, 0.5581, 0.4155]], "relaxed_in": "r²SCAN", "starting_structure": "a calculated one from the Materials Cloud three-dimensional crystals database, as copied in the data set Massive Atomic Diversity"}, "values": {"static_permittivity": 17.4, "electronic_permittivity": 3.98, "ionic_permittivity": 13.4, "refractive_index": 2.0, "principal_refractive_indices": [1.897, 2.044, 2.044], "birefringence": 0.147, "reflectance_below_the_gap": 0.111, "electronic_polarisability_Å3_per_formula_unit": 60.6, "static_permittivity_tensor": [[20.7, 0, 0], [0, 20.7, 0], [0, 0, 10.8]], "electronic_permittivity_tensor": [[4.18, 0, 0], [0, 4.18, 0], [0, 0, 3.6]], "born_charges_e": [{"site": "Pb1", "mean": 3.21, "tensor": [[3.62, 0.17, 0], [-0.17, 3.62, 0], [0, 0, 2.4]]}, {"site": "Pb2", "mean": 2.83, "tensor": [[3.35, 0.38, 0.33], [0.47, 2.68, -0.03], [0.32, -0.03, 2.47]]}, {"site": "Cd", "mean": 2.59, "tensor": [[2.29, 0.24, 0], [-0.24, 2.29, 0], [0, 0, 3.2]]}, {"site": "B", "mean": 2.11, "tensor": [[2.19, 0.19, 1.08], [0.78, 3.11, -0.24], [1.09, -0.31, 1.02]]}, {"site": "O1", "mean": -2.18, "tensor": [[-1.82, 0.24, 0.12], [0.1, -2.66, -0.52], [-0.04, -0.61, -2.05]]}, {"site": "O2", "mean": -2.15, "tensor": [[-2.84, 0.03, 0.31], [0.04, -2.1, 0.03], [0.27, -0.2, -1.52]]}, {"site": "O3", "mean": -2.11, "tensor": [[-2.19, 0.46, -0.51], [0.1, -2.9, -0.04], [-0.36, 0.06, -1.25]]}], "infrared_active_frequencies_cm-1": [33, 44, 61, 64, 71, 84, 98, 107, 126, 161, 178, 182, 190, 191, 253, 258, 273, 297, 336, 370, 573, 589, 595, 603, 714, 716, 917, 918, 1189, 1210, 1261, 1264], "permittivity_that_each_adds": [0.53, 2.92, 0.22, 0.45, 0.02, 0.16, 0.23, 2.28, 1.5, 0.21, 1.52, 0.51, 1.13, 0.46, 0.0, 0.43, 0.01, 0.02, 0.15, 0.12, 0.03, 0.0, 0.03, 0.0, 0.02, 0.04, 0.0, 0.0, 0.05, 0.33, 0.01, 0.04], "other_optical_frequencies_cm-1": [33, 46, 53, 65, 68, 81, 99, 105, 108, 114, 143, 160, 185, 223, 244, 270, 270, 295, 317, 320, 574, 589, 598, 602, 732, 733, 921, 923, 1185, 1187, 1242, 1258], "highest_polar_longitudinal_frequency_cm-1": 1304}, "ground_state": {"method": "r²SCAN", "program": "dft", "energy_above_hull_meV_per_atom": 1, "magnetic_order": "none"}, "notes_on_the_results": {"notes": ["Of the 13.4 that the ions add to the mean permittivity, 2.92 comes from the vibration at 44 cm⁻¹ (kinetic energy 77% Pb and 15% O), 2.28 from that at 107 cm⁻¹ (38% Pb, 32% O and 24% Cd) and 1.52 from that at 178 cm⁻¹ (69% O, 14% Pb and 13% Cd). The lowest vibration that adds 0.1 or more is at 33 cm⁻¹ (77% Pb and 20% O), and adds 0.53. The polar vibrations' mean frequency, weighted by what each adds and taken over inverse squares, is 71 cm⁻¹.", "The lowest optical vibration's kinetic energy is 77% Pb and 20% O, and the highest one's 74% B and 26% O.", "The structure's symmetry forbids piezoelectricity."]}, "run_times": {"this_property": ["r²SCAN DFPT Γ-point phonons, permittivity and Born charges with their ground state (33 atoms, 3×3×3 k-mesh, further k-points of its own for the field's response): 96 s on 16 vCPUs (Intel Xeon)."]}}